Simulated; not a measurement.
{"formula": "La2NiSb2", "space_group": "P6_3/mmc", "property": "orbital make-up of the electronic states", "method": {"name": "r²SCAN+rVV10, with Löwdin's projections of the states", "program": "our DFT code", "known_error": "In our tests on 61 crystals, our DFT code and VASP agreed within 0.05 eV on a centre and 1 point on a share nine times in ten, but another choice of orbitals often changes a share by 10 to 60% of itself, and typically moves a centre by 0.1 eV, or by 0.3 for an early metal's d and 0.7 for a metal's p."}, "notes": ["Our DFT code projects the states on free atoms' orbitals, made orthogonal by Löwdin's method, and our own script averages over energy, so counts and shares are approximate.", "A shell's centre is the mean energy of the middle 80% of its filled states, over all its element's atoms, and its marks are the means around their 10% and 90% points. Its count includes its share of the bonds, so a formally empty shell has one too.", "Energies are from the Fermi level, and states are counted down to −12 eV, or −17 for La 5d, Sb 5s and Sb 5p. A shell may have gaps between its marks, so its centre is a mean and needn't be a level. Weight in a distant band can pull a mark far out, and the centre too.", "Densities of states are of both spins, and are converged to about 5%, except beside narrow peaks and in dips. Those at the Fermi level are averaged over about 0.1 eV, so beside a steep edge they take in its tail.", "The rest of the states lies in shells that aren't named, such as most elements' outer s, or in no orbital, as between the atoms. Most metals' empty p shells aren't projected on, so their neighbours' counts and shares take in part of that weight.", "The d shell of La is wide enough to take in part of the neighbours' states, so its weight in the filled states and at the Fermi level can be too high.", "The f shell of La is empty in the free atom, so its count is mixed in from other states, and its weight in the filled states and at the Fermi level depends much on the projection.", "These states are calculated without spin–orbit coupling, which would split Sb 5p."], "structure": {"cell": {"a": 4.477, "c": 16.012}, "sites": [["La", "4f", "1/3", "2/3", 0.6211], ["Ni", "2b", 0, 0, 0.25], ["Sb", "2a", 0, 0, 0], ["Sb", "2c", "1/3", "2/3", 0.25]], "relaxed_in": "r²SCAN+rVV10", "starting_structure": "a calculated one from the Alexandria database"}, "values": {"filled_shells": {"La 5d": {"electrons_per_atom": 2.1, "centre_eV": null, "lower_mark_eV": null, "upper_mark_eV": -0.8}, "La 4f": {"electrons_per_atom": 0.2, "centre_eV": -1.44, "lower_mark_eV": -4.2, "upper_mark_eV": -0.5}, "Ni 3d": {"electrons_per_atom": 9.0, "centre_eV": -1.3, "lower_mark_eV": -2.6, "upper_mark_eV": -0.6}, "Sb 5s": {"electrons_per_atom": 1.5, "centre_eV": -9.12, "lower_mark_eV": -9.9, "upper_mark_eV": -7.9}, "Sb 5p": {"electrons_per_atom": 3.7, "centre_eV": -2.34, "lower_mark_eV": -4.0, "upper_mark_eV": -0.9}}, "states_at_the_fermi_level_per_eV_per_atom": 0.16, "mean_states_per_eV_per_atom_in_ranges_from_the_fermi_level": {"−1.5 to 0 eV": 1.31, "−0.3 to 0 eV": 0.15, "0 to 0.3 eV": 0.28, "0 to 1.5 eV": 0.51}, "shares_at_the_fermi_level_percent": {"La 5d": 55, "Ni 3d": 18, "Sb 5p": 14, "La 4f": 5, "the rest": 8}, "states_at_the_fermi_level_per_eV_per_atom_of_its_element": {"La 5d": 0.22, "La 4f": 0.019, "Ni 3d": 0.14, "Sb 5s": 0.001, "Sb 5p": 0.058}}, "ground_state": {"method": "r²SCAN+rVV10", "program": "our DFT code", "energy_above_hull_meV_per_atom": 45, "magnetic_order": "none"}, "notes_on_the_results": {"notes": ["Part of La 5d lies far down, among the s bands, which pull its lower mark down to −7.3 eV, and can pull its centre too, which comes out at −2.40 eV, so neither is given as a value.", "Within 1.5 eV of the Fermi level the density of states, per eV and atom and averaged over about 0.1 eV, is highest (2.69) at −1.35 eV. It stays above half of that from −1.68 to −0.98 eV, which reaches beyond those 1.5 eV. Within 1.5 eV of the Fermi level it is lowest (0.14) at −0.10 eV."]}, "run_times": {"this_property": ["Our DFT code, r²SCAN+rVV10 single point with density of states (10 atoms, 243 k-points, 1,156-point k-mesh for the density of states): 21 s on 16 vCPUs (AMD EPYC)."]}}